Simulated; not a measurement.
{"material": "ZrO2 with Sr on 6.25% of the cation sites and compensating vacancies on 3.12% of the O sites, with the dopants in quasi-random arrangement 2, stress-free", "wanted": "its permittivity, stiffness and piezoelectric constants", "series": ["ZrO2 with 2 Sr on cation sites and 2 anion vacancies, in a cell of 32 formula units, stress-free: the dopants' arrangement changes"], "method": "Plane-wave PAW DFT in our DFT code, at 0 K, in a neutral periodic cell of 32 formula units, Zr30Sr2O62, with a smooth cutoff centred at 570 eV (510 in HSE06). Structures were searched with the learned potential PET-MAD, and relaxed on the forces of r²SCAN+rVV10. The cations are in one fixed quasi-random arrangement. Vacancies and guest anions are on the lowest sites that a search of each stress-free phase found. The search for the tetragonal phase leans against forms in which Hf and Zr lose their eighth bond, so such a form can lie lower. The cell's edges are relaxed and its angles held, but for the monoclinic one. Values in r²SCAN, PBEsol, LDA and HSE06 are each relaxed again in that functional, on its own lattice. Gaps are between the last filled and the first empty level on four k-points that include Γ, after a search for lower electronic states. Optical permittivities and Born charges are by perturbation theory, on k-points that our DFT code refines. The ions' harmonic response, the stiffness and the Berry phases are by finite differences on the k-point (¼, ¼, ¼), and in HSE06 on those four points.", "definitions": "Permittivities are relative and at fixed strain, stiffnesses are at fixed field, and piezoelectric constants are the proper ones. All are those of one domain, with no part from moving walls, hopping defects or a change of phase. Axes 1, 2 and 3 are x, y and z, which lie along or near each cell's a, b and c. In the polar phase a is the long axis, and c points along the polarisation as counted from the fluorite structure. The tetragonal phase has a cell like the fluorite's, and its fourfold axis is that of its largest shift, which is usually a. d33f is along c, with the plane across it clamped. A mean is a third of the trace. The effective polar frequency is that at which one vibration with all the Born charges' strength would give the ions' part of the permittivity. The shifts are means along axis 3, for a field or a strain along it, and linearity is tested only there. Coordinations are Hoppe's effective ones.", "known_errors": ["Mean errors of r²SCAN+rVV10 against measurements at room temperature, with marks that were set beforehand: monoclinic and polar fluorites' static permittivity, 17% on 4 values (mark 25%); bulk yttria-stabilised zirconia's static permittivity, 21% on 4 values (mark 20%) and 44% on 1 change with doping, which misses; doped tetragonal and cubic films' static permittivity, 41% on 6 values (mark 25%), which misses; yttria-stabilised zirconia's optical permittivity, 9% on 1 value (mark 10%).", "For HfO2 and its alloys alone, the sizes were off by these amounts: static permittivity −31 to +145% (8 values).", "For ZrO2 and its alloys alone, the sizes were off by these amounts: static permittivity −11 to +27% (6 values); optical permittivity +9% (1 value).", "Laboratories differ by up to about half on these permittivities. Stiffnesses, piezoelectric constants, strained films and uncompensated vacancies weren't checked against measurements.", "Against denser k-meshes, in one or two doped cells, the semilocal permittivities, stiffnesses and e33 moved by 0.2% at most, and the shears' e by under 2%, but the one k-point splits tetragonal HfO2's two equal principal values by up to 6%.", "In 16 polar cells VASP, along our DFT code's patterns of shifts, differed on average by 2.9% in the ions' part of ε33, 3.7% in e33 and 0.6% in C33.", "In 3 doped hafnias, the standard deviation between two or three quasi-random arrangements was 0 to 2% in the monoclinic phase's mean static permittivity, 1 to 5% in the polar one's, 18 to 39% in the tetragonal one's and 7 to 43% in e33.", "In 5 doped zirconias, the standard deviation between two or three quasi-random arrangements was 0 to 1% in the monoclinic phase's mean static permittivity, 1 to 10% in the polar one's, 2 to 7% in the tetragonal one's and 3 to 32% in e33."], "doubts": ["Some of these results are doubtful; see the notes after them."], "phases": {"polar orthorhombic (Pca2₁)": {"mean_static_permittivity": {"r²SCAN+rVV10": 32.0, "r²SCAN": 32.5, "PBEsol": 34.9, "HSE06": 30.1}, "static_permittivity_11_22_33": {"r²SCAN+rVV10": [27.1, 31.6, 37.4], "r²SCAN": [28.7, 33.5, 35.2], "PBEsol": [28.9, 35.8, 40.0], "HSE06": [26.0, 31.0, 33.3]}, "mean_optical_permittivity": {"r²SCAN+rVV10": 4.9, "r²SCAN": 4.87, "PBEsol": 5.34, "HSE06": 4.54}, "e33_C_per_m2": {"r²SCAN+rVV10": -0.41, "r²SCAN": -0.42, "PBEsol": -0.74, "HSE06": -0.33}, "e31_C_per_m2": {"r²SCAN+rVV10": 0.63, "r²SCAN": 0.18, "PBEsol": 1.46, "HSE06": -0.08}, "e32_C_per_m2": {"r²SCAN+rVV10": -0.89, "r²SCAN": -0.95, "PBEsol": -1.33, "HSE06": -0.77}, "e15_C_per_m2": {"r²SCAN+rVV10": 0.35, "r²SCAN": 0.23, "PBEsol": 0.18, "HSE06": 0.2}, "e24_C_per_m2": {"r²SCAN+rVV10": 1.44, "r²SCAN": 1.48, "PBEsol": 1.8, "HSE06": 1.2}, "d33_pm_per_V": {"r²SCAN+rVV10": -1.7, "r²SCAN": -1.4, "PBEsol": -8.7, "HSE06": -0.6}, "d31_pm_per_V": {"r²SCAN+rVV10": 7.0, "r²SCAN": 5.5, "PBEsol": 30.7, "HSE06": 2.0}, "d32_pm_per_V": {"r²SCAN+rVV10": -5.2, "r²SCAN": -5.1, "PBEsol": -18.6, "HSE06": -2.9}, "d15_pm_per_V": {"r²SCAN+rVV10": 4.6, "r²SCAN": 1.7, "PBEsol": -6.2, "HSE06": 2.2}, "d24_pm_per_V": {"r²SCAN+rVV10": 30.7, "r²SCAN": 34.2, "PBEsol": 77.3, "HSE06": 22.1}, "d33f_pm_per_V": {"r²SCAN+rVV10": -1.31, "r²SCAN": -1.39, "PBEsol": -3.05, "HSE06": -0.99}, "C11_C22_C33_GPa": {"r²SCAN+rVV10": [288, 376, 368], "r²SCAN": [260, 364, 362], "PBEsol": [251, 350, 349], "HSE06": [270, 379, 373]}, "C23_C13_C12_GPa": {"r²SCAN+rVV10": [137, 118, 144], "r²SCAN": [130, 117, 144], "PBEsol": [126, 130, 158], "HSE06": [133, 110, 136]}, "C44_C55_C66_GPa": {"r²SCAN+rVV10": [57, 61, 89], "r²SCAN": [57, 58, 86], "PBEsol": [48, 56, 86], "HSE06": [63, 58, 88]}, "Hill_bulk_and_shear_moduli_GPa": {"r²SCAN+rVV10": [201, 79], "r²SCAN": [194, 75], "PBEsol": [194, 64], "HSE06": [195, 81]}, "gap_eV": {"r²SCAN+rVV10": 4.1, "r²SCAN": 4.13, "PBEsol": 3.62, "HSE06": 5.28}, "lattice_constants_A": {"r²SCAN+rVV10": [5.266, 5.115, 5.141], "r²SCAN": [5.284, 5.125, 5.154], "PBEsol": [5.255, 5.101, 5.128], "HSE06": [5.269, 5.109, 5.138]}, "no_value": {"LDA": "It relaxed to a structure nearer to the tetragonal phase. It ended 0.21 Å rms from the pure tetragonal phase, with 2 atoms over 0.7 Å from its sites, and 11% of the way to the polar phase."}, "what_explains_them_in_r²SCAN+rVV10": {"volume_per_cation_site_A3": 34.61, "density_g_per_cm3": 5.853, "by_element": {"Sr": {"coordination": 6.5, "bond_A": 2.47, "bader_charge_e": 1.6, "mean_born_charge_e": 2.64, "shift_against_O_pm_per_MV_per_cm": 1.16, "shift_against_O_pm_per_percent_of_strain": -1.17}, "Zr": {"coordination": 6.4, "bond_A": 2.136, "bader_charge_e": 2.68, "mean_born_charge_e": 5.34, "shift_against_O_pm_per_MV_per_cm": 1.65, "shift_against_O_pm_per_percent_of_strain": -0.48}, "O": {"coordination": 3.3, "bond_A": 2.142, "bader_charge_e": -1.35, "mean_born_charge_e": -2.67}}, "largest_shear_stress_that_the_held_shape_leaves_GPa": 1.5, "anions'_mean_polar_shift_A": 0.205, "vacancies'_and_guest_anions'_sites": [{"what": "anion vacancy", "bonded_sites": ["Zr", "Zr", "Zr"], "nearest_dopant_A": 4.3, "nearest_vacancy_A": 4.9}, {"what": "anion vacancy", "bonded_sites": ["Sr", "Sr", "Zr", "Zr"], "nearest_dopant_A": 2.1, "nearest_vacancy_A": 4.9}], "effective_polar_frequency_per_cm": 256, "ions'_part_of_the_permittivity_33": {"linear": 32.5, "between fields of ±1 MV/cm": 35.0}, "with_the_ions_clamped": {"e33_C_per_m2": 0.48, "C33_GPa": 416}, "ions'_part_of_e33_C_per_m2": {"linear": -0.89, "between strains of ±0.5%": -0.98}}}, "tetragonal (P4₂/nmc)": {"mean_static_permittivity": {"r²SCAN+rVV10": 56.0, "r²SCAN": 49.0, "PBEsol": 65.8, "LDA": 43.0, "HSE06": 41.4}, "static_permittivity's_principal_values": {"r²SCAN+rVV10": [22.1, 63.9, 82.0], "r²SCAN": [23.6, 55.7, 67.6], "PBEsol": [24.0, 73.1, 100.3], "LDA": [23.4, 48.6, 57.2], "HSE06": [23.5, 46.0, 54.8]}, "mean_optical_permittivity": {"r²SCAN+rVV10": 4.96, "r²SCAN": 4.93, "PBEsol": 5.42, "LDA": 5.43, "HSE06": 4.59}, "Hill_bulk_and_shear_moduli_GPa": {"r²SCAN+rVV10": [186, 48]}, "gap_eV": {"r²SCAN+rVV10": 4.23, "r²SCAN": 4.33, "PBEsol": 3.68, "LDA": 3.64, "HSE06": 5.5}, "lattice_constants_A": {"r²SCAN+rVV10": [5.2, 5.124, 5.114], "r²SCAN": [5.223, 5.136, 5.126], "PBEsol": [5.181, 5.111, 5.101], "LDA": [5.12, 5.07, 5.063], "HSE06": [5.204, 5.126, 5.118]}, "share_of_Hf_and_Zr_with_eight_bonds_of_those_that_vacancies_allow": {"r²SCAN+rVV10": 0.89, "r²SCAN": 0.71, "PBEsol": 0.89, "LDA": 0.89, "HSE06": 0.53}, "what_explains_them_in_r²SCAN+rVV10": {"volume_per_cation_site_A3": 34.06, "density_g_per_cm3": 5.947, "by_element": {"Sr": {"coordination": 7.0, "bond_A": 2.474, "bader_charge_e": 1.6, "mean_born_charge_e": 2.6, "shift_against_O_pm_per_MV_per_cm": 2.63}, "Zr": {"coordination": 6.6, "bond_A": 2.151, "bader_charge_e": 2.69, "mean_born_charge_e": 5.41, "shift_against_O_pm_per_MV_per_cm": 2.64}, "O": {"coordination": 3.3, "bond_A": 2.155, "bader_charge_e": -1.35, "mean_born_charge_e": -2.7}}, "largest_shear_stress_that_the_held_shape_leaves_GPa": 0.7, "anions'_mean_tetragonal_shift_along_a_b_c_A": [0.21, 0.0, 0.0], "vacancies'_and_guest_anions'_sites": [{"what": "anion vacancy", "bonded_sites": ["Zr", "Zr", "Zr", "Zr"], "nearest_dopant_A": 4.3, "nearest_vacancy_A": 7.3}, {"what": "anion vacancy", "bonded_sites": ["Zr", "Zr", "Zr", "Zr"], "nearest_dopant_A": 4.1, "nearest_vacancy_A": 7.3}], "effective_polar_frequency_per_cm": 189, "ions'_part_of_the_permittivity_33": {"linear": 66.0, "between fields of ±1 MV/cm": 64.4}}}, "monoclinic (P2₁/c)": {"mean_static_permittivity": {"r²SCAN+rVV10": 19.6, "r²SCAN": 20.1, "PBEsol": 20.6, "LDA": 19.3, "HSE06": 19.4}, "static_permittivity's_principal_values": {"r²SCAN+rVV10": [16.9, 20.0, 22.0], "r²SCAN": [17.5, 20.5, 22.4], "PBEsol": [17.8, 20.9, 23.1], "LDA": [16.6, 19.6, 21.9], "HSE06": [17.2, 19.6, 21.4]}, "mean_optical_permittivity": {"r²SCAN+rVV10": 4.71, "r²SCAN": 4.68, "PBEsol": 5.11, "LDA": 5.11, "HSE06": 4.36}, "Hill_bulk_and_shear_moduli_GPa": {"r²SCAN+rVV10": [184, 80]}, "gap_eV": {"r²SCAN+rVV10": 4.02, "r²SCAN": 4.07, "PBEsol": 3.58, "LDA": 3.53, "HSE06": 5.22}, "lattice_constants_A": {"r²SCAN+rVV10": [5.362, 5.186, 5.223], "r²SCAN": [5.384, 5.202, 5.23], "PBEsol": [5.35, 5.179, 5.214], "LDA": [5.301, 5.139, 5.179], "HSE06": [5.371, 5.195, 5.209]}, "what_explains_them_in_r²SCAN+rVV10": {"angles_deg": [90.0, 90.0, 99.3], "volume_per_cation_site_A3": 35.84, "density_g_per_cm3": 5.653, "by_element": {"Sr": {"coordination": 6.0, "bond_A": 2.405, "bader_charge_e": 1.6, "mean_born_charge_e": 2.69, "shift_against_O_pm_per_MV_per_cm": 0.77}, "Zr": {"coordination": 6.5, "bond_A": 2.135, "bader_charge_e": 2.67, "mean_born_charge_e": 5.22, "shift_against_O_pm_per_MV_per_cm": 0.61}, "O": {"coordination": 3.3, "bond_A": 2.142, "bader_charge_e": -1.35, "mean_born_charge_e": -2.61}}, "largest_shear_stress_that_the_held_shape_leaves_GPa": 0.8, "vacancies'_and_guest_anions'_sites": [{"what": "anion vacancy", "bonded_sites": ["Sr", "Zr", "Zr"], "nearest_dopant_A": 2.1, "nearest_vacancy_A": 6.3}, {"what": "anion vacancy", "bonded_sites": ["Sr", "Zr", "Zr"], "nearest_dopant_A": 2.2, "nearest_vacancy_A": 6.3}], "effective_polar_frequency_per_cm": 335, "ions'_part_of_the_permittivity_33": {"linear": 15.7, "between fields of ±1 MV/cm": 15.7}}}}, "changes": {"from": "ZrO2 with Sr on 6.25% of the cation sites and compensating vacancies on 3.12% of the O sites, stress-free", "the polar phase's mean static permittivity": {"r²SCAN+rVV10": 6.5, "r²SCAN": 5.9, "PBEsol": 8.1, "HSE06": 4.1, "methods_agree_on_the_sign": "yes"}, "the polar phase's e33, in C/m²": {"r²SCAN+rVV10": 1.18, "r²SCAN": 0.95, "PBEsol": 0.71, "HSE06": 0.96, "methods_agree_on_the_sign": "yes"}, "the polar phase's d33 with its plane clamped, in pm/V": {"r²SCAN+rVV10": 3.41, "r²SCAN": 2.67, "PBEsol": 1.37, "HSE06": 2.7, "methods_agree_on_the_sign": "yes"}, "the tetragonal phase's mean static permittivity": {"r²SCAN+rVV10": 6.2, "r²SCAN": -21.9, "PBEsol": 13.7, "LDA": 4.8, "HSE06": -41.6, "methods_agree_on_the_sign": "no"}, "the monoclinic phase's mean static permittivity": {"r²SCAN+rVV10": -1.2, "r²SCAN": -0.9, "PBEsol": -0.7, "LDA": -0.4, "HSE06": -0.8, "methods_agree_on_the_sign": "yes"}}, "r²SCAN+rVV10_structure_of_the_polar_phase": {"cell_A": [[10.532, 0.0, 0.0], [0.0, 10.23, 0.0], [0.0, 0.0, 10.281]], "fractional_positions": {"Sr": "0.9962 0.9919 0.9838; 0.9926 0.7490 0.7539", "Zr": "0.9872 0.9945 0.4975; 0.0124 0.7619 0.2528; 0.0081 0.4916 0.9939; 0.9890 0.4951 0.5017; 0.0146 0.2566 0.7453; 0.0168 0.2583 0.2468; 0.7554 0.0118 0.7244; 0.7679 0.9912 0.2453; 0.7231 0.7658 0.9790; 0.7427 0.7606 0.5018; 0.7632 0.4904 0.7605; 0.7609 0.4875 0.2639; 0.7397 0.2601 0.0044; 0.7343 0.2632 0.5008; 0.4823 0.9979 0.0054; 0.4906 0.9903 0.4986; 0.5011 0.7357 0.7305; 0.5198 0.7550 0.2502; 0.4885 0.4913 0.0099; 0.4857 0.4893 0.5057; 0.5147 0.2569 0.7577; 0.5171 0.2529 0.2516; 0.2591 0.0099 0.7319; 0.2656 0.9882 0.2535; 0.2366 0.7389 0.0160; 0.2342 0.7617 0.5056; 0.2630 0.4916 0.7609; 0.2677 0.4948 0.2602; 0.2373 0.2556 0.0071; 0.2350 0.2620 0.4981", "O": "0.8178 0.8822 0.8603; 0.8743 0.8733 0.6077; 0.8680 0.8618 0.3691; 0.8699 0.8265 0.1220; 0.8682 0.6078 0.9151; 0.8365 0.6066 0.6057; 0.9258 0.5969 0.3351; 0.8712 0.3549 0.8736; 0.8850 0.3632 0.6247; 0.8629 0.3579 0.3768; 0.8897 0.3949 0.1277; 0.9248 0.0949 0.7859; 0.8235 0.1029 0.5548; 0.9379 0.0927 0.3190; 0.8202 0.1106 0.0904; 0.5567 0.8619 0.8801; 0.6300 0.8849 0.6221; 0.6181 0.8892 0.3718; 0.6335 0.9007 0.1178; 0.6589 0.6483 0.8147; 0.5825 0.6490 0.5679; 0.6861 0.6561 0.3288; 0.5974 0.6412 0.0890; 0.6141 0.3937 0.8800; 0.6346 0.3914 0.6315; 0.6155 0.3928 0.3794; 0.6423 0.3891 0.1315; 0.6755 0.1552 0.8386; 0.5819 0.1460 0.5937; 0.6797 0.1551 0.3301; 0.5678 0.1611 0.0761; 0.2434 0.8751 0.8750; 0.3842 0.8680 0.6286; 0.3688 0.8565 0.3761; 0.3915 0.8531 0.1192; 0.4069 0.6129 0.8587; 0.3422 0.6118 0.6094; 0.4346 0.5967 0.3410; 0.3409 0.5973 0.1023; 0.3669 0.3620 0.8785; 0.3860 0.3589 0.6296; 0.3682 0.3595 0.3790; 0.3923 0.3567 0.1281; 0.4243 0.0929 0.8280; 0.3314 0.1023 0.5638; 0.4358 0.0891 0.3224; 0.3169 0.0907 0.0816; 0.1332 0.8989 0.6225; 0.1185 0.8932 0.3777; 0.1440 0.8772 0.1332; 0.1518 0.6172 0.8683; 0.0902 0.6443 0.5709; 0.1849 0.6569 0.3335; 0.0710 0.6478 0.0968; 0.1180 0.3778 0.8744; 0.1392 0.3946 0.6267; 0.1145 0.3924 0.3762; 0.1507 0.4014 0.1257; 0.1708 0.1477 0.8356; 0.0799 0.1569 0.5750; 0.1847 0.1585 0.3238; 0.0709 0.1817 0.0787"}}, "notes_on_the_results": {"doubts": ["In every method the polar cell lies 31 to 33% of the way from the pure phase to the tetragonal phase, so its piezoelectric constants can be far from an undistorted one's.", "The polar phase's softest strain has a modulus of 49 GPa in r²SCAN+rVV10, 47 GPa in r²SCAN, 27 GPa in PBEsol and 54 GPa in HSE06, so the constants d that involve it are uncertain.", "The methods disagree widely on the polar phase's e33, in C/m²: from -0.74 to -0.33.", "In r²SCAN and HSE06 the tetragonal cell has distorted with the cell's own period, and only 53 to 71% of the Hf and Zr that could have eight bonds keep them. That can halve its permittivity. The other methods are in a less distorted form.", "The tetragonal phase's atoms moved further after its cell was relaxed, which leaves a stress of 0.5 GPa in r²SCAN."]}, "run_times": ["one phase's search with PET-MAD, and its r²SCAN+rVV10 relaxations in our DFT code, 3 runs (94 atoms): 1,334 to 1,730 s each on 4 vCPUs (AMD EPYC).", "one phase's search with PET-MAD, and its r²SCAN+rVV10 relaxations in our DFT code, 3 runs (94 atoms): 3,412 to 5,668 s each on 8 vCPUs (AMD EPYC, Intel Xeon).", "r²SCAN+rVV10 relaxations and responses to fields and strains, for 3 phases, in our DFT code (94 atoms): 10,920 s on 16 vCPUs (Intel Xeon).", "the phases relaxed again in r²SCAN, in our DFT code, with steps from PET-MAD (94 atoms): 194 s on 8 vCPUs (AMD EPYC 9755).", "r²SCAN relaxations and responses to fields and strains, for 3 phases, in our DFT code (94 atoms): 2,625 s on 16 vCPUs (Intel Xeon).", "the phases relaxed again in PBEsol, in our DFT code, with steps from PET-MAD (94 atoms): 238 s on 8 vCPUs (AMD EPYC).", "PBEsol relaxations and responses to fields and strains, for 3 phases, in our DFT code (94 atoms): 8,109 s on 16 vCPUs (Intel Xeon).", "the phases relaxed again in LDA, in our DFT code, with steps from PET-MAD (94 atoms): 226 s on 8 vCPUs (Intel Xeon).", "LDA relaxations and responses to fields and strains, for 2 phases, in our DFT code (94 atoms): 507 s on 16 vCPUs (AMD EPYC).", "HSE06 relaxations and responses to fields and strains, for 3 phases, in our DFT code (94 atoms): 358 s on one H100."]}